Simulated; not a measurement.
{"step": "Mo(CH3C(CH2)(CH3)N)((CH3)3CN)* → Mo((CH3)3CN)* + CH3C(CH2)(CH3)N*", "face": "tetragonal MoSi₂(110)", "about": "Part of a network of reactions for the thermal atomic layer deposition of MoSi2 on itself. The slab was cut from the crystal at rev-vdW-DF2's lattice (a = 3.215, c = 7.867 Å), and is 6.8 Å thick, with its lowest 50% of atoms held and Mo and Si outermost. In rev-vdW-DF2 its surface energy is 8% above that of the lowest face that was tried, (112), at chemical potentials midway between those of the film's equilibria with its two neighbouring solids. In rev-vdW-DF2's tests of this slab with Cl, CO and an adatom, a finer k-mesh than the energies' moved an energy of adsorption by up to 0.005 eV (0.2%), a wider cell (where the site was the same) by 0.007 eV (0.3%), and more held layers by 0.04 eV (2.1%), where the percentages are of those energies' mean size. The film is taken to be this form of the crystal, though it may grow in another, or be amorphous.", "method": "Plane-wave PAW DFT in our DFT code. rev-vdW-DF2 made the structures and vibrations, from starts that learned potentials proposed, and r²SCAN+rVV10, optB88-vdW and RPBE are single points on those structures. optB88-vdW is close kin to rev-vdW-DF2, so their agreement shows little, and RPBE has no dispersion, so it binds large fragments too weakly. A star marks what is adsorbed. Each fragment is alone in its cell on a clean face, where a film that grows is crowded and rough. Energies are electronic, with no zero-point energy unless they say so. The slab is Mo36Si72, with its lowest 54 atoms held, in a cell of 1.61 nm² by 25 Å, with a dipole correction. Its k-mesh is 2×2 shifted for structures and 3×3 shifted for energies, which are extrapolated from a Gaussian smearing of 0.2 eV. Each energy had a search for lower electronic states. rev-vdW-DF2's also tested for a magnet, and the other methods have spin only where it found one. Wavenumbers are with the slab held still, so by the reduced mass the stretch of a bond to one of its atoms is too low, by up to about half where that atom is much the lighter. Reactants and products are each at their lowest found, and apart, from runs that aren't among those timed here. Atoms count as bonded within 1.22 times the sum of their covalent radii plus 0.1 Å, and hollows of different stacking aren't told apart.", "search": "The learned potential PET-MAD began 18 scans and 40 guesses with the bonds half made, and refined the lowest, which it also tried at 24 other places. Another learned potential climbed from 32 copies of the lowest tops. DFT tried 4 of the lowest paths, and a lower one may exist. Moves between sites and conformers are taken to be faster than the step. One calculator jumped between all these structures, which is the likely cause of any warning on its trajectory's energy.", "known_errors": ["Against 15 barriers of small molecules on Ru, Rh, Ir and NiAl, derived from measurements (three are those of functionals that match molecular beams, one of them RPBE), the mean absolute error was 0.41 eV (46% of the mean size) in rev-vdW-DF2, 0.50 (55%) in r²SCAN+rVV10, 0.35 (39%) in optB88-vdW and 0.16 (18%) in RPBE. On average rev-vdW-DF2 put the 7 from the gas 0.56 eV (77%) too low, the 5 splittings on the surface 0.29 eV (31%) too low and the 3 recombinations 0.28 eV (22%) too high. In rev-vdW-DF2, 29 differences between them of over 0.2 eV (0.87 on average) were 58% off, and 86% had the right sign. So rev-vdW-DF2 missed our pass mark (0.2 eV and 25%, with differences under 50% off and 85% right in sign). RPBE met it. Trends between faces are barely tested. No measured case had a halogen, a precursor or a large ligand, or was on Mo or a silicide.", "In all 26 whole reactions that were checked against tabulated enthalpies (of metal halides, carbonyls and RuO₄), all four methods put the way from the gaseous precursor to the film too far uphill, by a mean 1.6 to 1.9 eV a molecule (47% to 57% of the mean size). Their spread doesn't show this error, and how it's shared among the steps is unknown.", "A random 162 steps were searched again on PET-MAD alone, about three times as hard and from another seed. In rev-vdW-DF2 its top was over 0.1 eV lower (about 14% of a typical barrier) in 24, and that much higher in 11. Only 10 of the lower ones were converged saddles that lead to the products, and those were at most 0.5 eV lower.", "As a test of the program alone, VASP made r²SCAN+rVV10 single points on the same structures for 1099 steps of smaller fragments without spin. Its barriers differed from our DFT code's by a mean 0.004 eV (0.6% of their mean size), and by at most 0.03."], "outcome": "The top is a saddle that was converged on DFT's forces, with a negative curvature along its mode. DFT relaxations from its two sides gave the structures before and after it. Those could stop at 0.05 eV/Å, so either may be a shelf and no true minimum.", "top_above_the_reactants_eV": {"rev-vdW-DF2": 1.45, "r²SCAN+rVV10": 1.51, "optB88-vdW": 1.55, "RPBE": 1.69, "range": "0.24 eV, 15% of their mean size (0.10 eV without RPBE)"}, "reaction_energy_eV": {"rev-vdW-DF2": 0.66, "r²SCAN+rVV10": 0.58, "optB88-vdW": 0.76, "RPBE": 0.82, "range": "0.24 eV, 34% of their mean size (0.18 eV without RPBE)", "signs": "agree"}, "rates": {"about": "By transition-state theory, at kT/h over the highest in free energy of the top and the two sides, with no tunnelling, diffusion or count of equivalent paths. Where two fragments meet, a constant is per site, and is to be multiplied by both coverages. The adsorbate's atoms vibrate harmonically on a rigid slab, with imaginary modes and those under 50 cm⁻¹ raised to that, which understates the entropy of what is loosely bound.", "°C": [200, 300, 400], "forward": {"rev-vdW-DF2_zero_point_change_to_the_top_eV": -0.07, "rev-vdW-DF2_prefactor_over_the_top_at_300_°C_per_s": "8.8e+12", "log10_rate_constant_per_s": {"rev-vdW-DF2": [-1.9, 0.7, 2.6], "r²SCAN+rVV10": [-2.5, 0.2, 2.1], "optB88-vdW": [-2.9, -0.1, 1.9], "RPBE": [-4.4, -1.3, 0.8], "range": [2.5, 2.0, 1.8], "range_without_RPBE": [1.0, 0.8, 0.7]}}, "backward": {"rev-vdW-DF2_zero_point_change_to_the_top_eV": -0.03, "rev-vdW-DF2_prefactor_over_the_top_at_300_°C_per_s": "4.2e+12", "log10_rate_constant_per_s": {"rev-vdW-DF2": [4.5, 6.0, 7.0], "r²SCAN+rVV10": [3.0, 4.7, 5.9], "optB88-vdW": [4.6, 6.0, 7.0], "RPBE": [3.7, 5.3, 6.4], "range": [1.6, 1.3, 1.1], "range_without_RPBE": [1.6, 1.3, 1.1]}}}, "in_rev-vdW-DF2": {"apart": {"Mo(CH3C(CH2)(CH3)N)((CH3)3CN)*": "Mo to 2 Mo and 2 Si; C to 1 Si; N to 1 Mo (×2)", "Mo((CH3)3CN)*": "Mo to 2 Mo and 2 Si; N to 1 Mo", "CH3C(CH2)(CH3)N*": "C to 1 Mo; N to 1 Mo and 2 Si"}, "along_the_path": {"before": {"eV_against_the_top_on_the_structures_mesh": -1.23, "parting_Mo1–N14_Å": 2.27, "bonded": "Mo to 2 Mo and 2 Si; C to 1 Mo and 1 Si; H to 1 Mo; N to 1 Mo and 1 Si; N to 1 Mo"}, "top": {"eV_against_the_top_on_the_structures_mesh": 0.0, "parting_Mo1–N14_Å": 2.92, "bonded": "Mo to 2 Mo and 2 Si; C to 1 Mo; N to 1 Mo and 2 Si; N to 1 Mo"}, "after": {"eV_against_the_top_on_the_structures_mesh": -0.39, "parting_Mo1–N14_Å": 3.62, "bonded": "Mo to 2 Mo and 2 Si; C to 1 Mo; N to 1 Mo and 2 Si; N to 1 Mo"}}, "at_the_top": {"bonds_to_the_slab_Å": {"Mo1–Si(s)": [2.33, 2.38], "Mo1–Mo(s)": [2.81, 2.95], "C2–Mo(s)": [2.3], "N14–Si(s)": [1.8, 2.3], "N14–Mo(s)": [2.19], "N28–Mo(s)": [2.02]}, "own_bonds_Å": {"C2–C5": 1.56, "C5–C6": 1.53, "C5–C10": 1.54, "C5–N14": 1.5, "C15–C19": 1.53, "C19–C20": 1.54, "C19–C24": 1.53, "Mo1–N28": 1.93, "C19–N28": 1.47}, "bader_charge_e": -1.89, "bader_charges_e": {"Mo1": 0.47, "C2": -0.31, "C5": 0.34, "C6": 0.01, "C10": 0.02, "N14": -1.55, "C15": 0.02, "C19": 0.36, "C20": -0.04, "C24": 0.02, "N28": -1.09}, "work_function_eV": {"clean": 4.45, "with_it": 3.73}, "d_band_centre_of_the_bonded_atoms_when_clean_eV": -0.11, "largest_move_of_a_slab_atom_Å": 0.24, "wavenumbers_cm-1": "242i 40 60 67 77 92 119 137 142 174 197 222 248 249 260 265 268 281 283 312 341 348 382 416 437 466 484 535 547 621 654 759 773 865 889 894 902 924 930 954 967 994 999 1009 1036 1112 1155 1169 1192 1195 1213 1321 1330 1338 1351 1362 1393 1411 1414 1419 1422 1425 1432 1435 1436 1445 1455 2835 2892 2904 2908 2920 2930 2934 2948 2964 2966 2995 2995 3002 3003 3004 3006 3012", "structure_Å": "Mo1 0.00 0.00 1.77; C2 -4.01 -3.21 2.20; H3 -3.51 -4.10 2.61; H4 -5.01 -3.18 2.67; C5 -3.21 -1.93 2.58; C6 -4.12 -0.86 3.19; H7 -5.01 -0.68 2.56; H8 -4.47 -1.18 4.18; H9 -3.59 0.10 3.29; C10 -2.10 -2.27 3.59; H11 -1.56 -1.36 3.89; H12 -1.38 -2.98 3.15; H13 -2.53 -2.73 4.50; N14 -2.54 -1.38 1.36; C15 3.45 -0.82 3.58; H16 3.05 -1.81 3.30; H17 4.32 -0.61 2.94; H18 3.78 -0.86 4.63; C19 2.38 0.26 3.40; C20 1.16 -0.05 4.29; H21 0.36 0.71 4.14; H22 0.77 -1.07 4.08; H23 1.40 -0.02 5.36; C24 2.95 1.64 3.73; H25 2.18 2.42 3.60; H26 3.79 1.88 3.07; H27 3.30 1.67 4.78; N28 1.89 0.27 2.02; Si(s) 0.08 1.70 0.11; Si(s) 0.14 -1.34 -0.13; Mo(s) -2.09 0.21 -0.09; Mo(s) 2.40 0.20 0.06; Mo(s) -4.41 -3.75 0.00; Si(s) -2.12 -2.56 0.06; Si(s) -4.34 -1.10 -0.05"}}, "notes": ["Whatever has over nine atoms other than H is in a wider cell than the rest. Each energy is taken against its own cell's clean slab."], "run_times": ["a search for a fragment's poses with the learned potential PET-MAD (136 atoms): 1,001 s on 16 vCPUs (AMD EPYC).", "a search for a step's saddles with the learned potential PET-MAD (136 atoms): 3,169 s on 16 vCPUs (Intel Xeon).", "rev-vdW-DF2 search for a saddle and its ends in our DFT code, with the learned potential PET-MAD choosing the steps, 2 runs (136 atoms): 1,204 to 2,022 s each on 16 vCPUs (AMD EPYC, Intel Xeon).", "rev-vdW-DF2 relaxation of a slab in our DFT code (108 atoms): 53 s on 16 vCPUs (Intel Xeon).", "rev-vdW-DF2 single point on a slab in our DFT code, with a search for lower electronic states, 3 runs (108 to 136 atoms): 39 to 999 s each on 16 vCPUs (AMD EPYC, Intel Xeon).", "r²SCAN+rVV10 single point on a slab in our DFT code, with a search for lower electronic states, 2 runs (108 to 136 atoms): 265 to 594 s each on 16 vCPUs (AMD EPYC, Intel Xeon).", "optB88-vdW single point on a slab in our DFT code, with a search for lower electronic states, 2 runs (108 to 136 atoms): 71 to 76 s each on 16 vCPUs (AMD EPYC).", "RPBE single point on a slab in our DFT code, with a search for lower electronic states, 2 runs (108 to 136 atoms): 56 to 95 s each on 16 vCPUs (AMD EPYC, Intel Xeon).", "searches for saddles and their ends with a learned potential, and not DFT (136 atoms): 26 s on one shared H100.", "rev-vdW-DF2 force constants of an adsorbate by finite differences in our DFT code, 5 runs (136 atoms): 829 to 1,878 s each on 16 vCPUs (AMD EPYC, Intel Xeon)."]}